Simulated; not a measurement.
{"formula": "NaNb2PS10", "space_group": "C2/c", "property": "relaxed structure and formation energy", "method": {"name": "r²SCAN+rVV10", "program": "dft", "known_error": "On layered crystals in our tests, it missed measured formation enthalpies by 0.08 eV per atom and volumes by 1.9% on average. Its competing phases and elements may have used any of our builds. Put on one zero, their energies agreed within 0.13 meV per atom in nine of ten, but about one magnetic run in fifty ended in another state."}, "notes": ["A learned potential took the relaxation's first steps, and DFT finished it. No distortion of lower symmetry was looked for, except any that an order of spins or orbitals brings, so the crystal may be unstable against one.", "The hull is built from a list of measured and predicted phases of these elements, in the same method. Most of those were relaxed by a learned potential and then loosely by DFT, which in a few left the potential's cell as it was.", "In our tests the cohesive energies of 22 transition metals missed by 0.4 eV per atom on average, and a compound carries its elements' errors in proportion.", "A label such as Nb1 counts that element's sites, in the structure's order.", "The formation energy is relative to bcc Na, bcc Nb, black P (measured enthalpies usually start from red P or else from white P, which lies higher) and orthorhombic S₈.", "Our list of phases has no other structure of this formula, so none was compared.", "The gap in r²SCAN+rVV10 is typically 20 to 30% too narrow, by our tests."], "structure": {"cell": {"a": 24.829, "b": 7.773, "c": 12.921, "beta": 91.41}, "sites": [["Na", "8f", 0.0576, 0.0038, 0.115], ["Nb", "8f", 0.1413, 0.4332, 0.2218], ["Nb", "8f", 0.1418, 0.44, 0.5132], ["P", "8f", 0.1037, 0.1039, 0.3697], ["S", "8f", 0.0512, 0.0904, 0.8717], ["S", "8f", 0.0678, 0.3858, 0.6473], ["S", "8f", 0.0685, 0.3778, 0.0784], ["S", "8f", 0.0702, 0.3488, 0.3648], ["S", "8f", 0.1489, 0.1017, 0.2393], ["S", "8f", 0.1508, 0.1093, 0.5018], ["S", "8f", 0.1579, 0.3474, 0.8666], ["S", "8f", 0.2112, 0.451, 0.3708], ["S", "8f", 0.2126, 0.3688, 0.097], ["S", "8f", 0.2132, 0.3834, 0.6445]], "relaxed_in": "r²SCAN+rVV10", "before_relaxation": {"source": "a calculated one from the Materials Project", "space_group": "C2/c", "cell": {"a": 26.137, "b": 8.264, "c": 13.031, "beta": 90.41}, "sites": [["Na", "8f", 0.0578, 0.004, 0.1196], ["Nb", "8f", 0.1397, 0.4359, 0.223], ["Nb", "8f", 0.1398, 0.4418, 0.5139], ["P", "8f", 0.1025, 0.1228, 0.3712], ["S", "8f", 0.0527, 0.0621, 0.8727], ["S", "8f", 0.0699, 0.3922, 0.6488], ["S", "8f", 0.0707, 0.3826, 0.084], ["S", "8f", 0.072, 0.3572, 0.3681], ["S", "8f", 0.1458, 0.122, 0.2395], ["S", "8f", 0.1462, 0.1277, 0.5034], ["S", "8f", 0.1574, 0.3594, 0.8671], ["S", "8f", 0.2064, 0.4469, 0.3694], ["S", "8f", 0.2078, 0.3783, 0.0946], ["S", "8f", 0.2083, 0.389, 0.6435]]}}, "values": {"formation_energy_eV_per_atom": -0.825, "energy_above_hull_meV_per_atom": 0, "cohesive_energy_eV_per_atom": 4.32, "band_gap_eV": 1.83, "gap_is_direct": true, "least_direct_gap_eV": 1.83, "density_g_per_cm3": 2.99, "volume_Å3_per_atom": 22.26, "magnetic_order": "none", "dimensions_of_bonding": 2, "is_polar": false, "nearest_neighbours_Å": {"P–S": 2.0, "S–S": 2.02, "Nb–S": 2.46, "Na–S": 2.81}, "neighbours": {"Na": "7 S at 2.81 to 3.41 Å", "Nb1 and Nb2": "8 S at 2.46 to 2.68 Å and 1 Nb at 2.87 Å", "P": "4 S (1 at 2.00, 2 at 2.05 and 1 at 2.08 Å)", "S1": "1 P at 2.00 Å and 3 Na (1 at 2.81, 1 at 3.21 and 1 at 3.41 Å)", "S2 and S3": "1 S at 2.04 Å, 2 Nb at 2.47 to 2.59 Å and 1 Na at 2.96 to 3.07 Å", "S4": "1 P at 2.08 Å and 2 Nb at 2.67 and 2.68 Å", "S5 and S6": "1 P at 2.05 Å, 1 Nb at 2.58 to 2.59 Å and 1 Na at 2.85 to 2.90 Å", "S7, S8, S9 and S10": "1 S at 2.02 to 2.05 Å and 2 Nb at 2.46 to 2.56 Å"}, "shortest_distances_of_other_pairs_Å": {"Na–P": 3.5}, "lowest_mixture_of_other_formulas": [{"formula": "Nb4P2S21", "space_group": "C2", "share_of_atoms": 0.482, "formation_energy_eV_per_atom": -0.661, "structure_is_from": "the Materials Project"}, {"formula": "NbS3", "space_group": "P2_1/m", "share_of_atoms": 0.286, "formation_energy_eV_per_atom": -0.973, "structure_is_from": "the Materials Project"}, {"formula": "Na4P2S6", "space_group": "C2/m", "share_of_atoms": 0.214, "formation_energy_eV_per_atom": -1.01, "structure_is_from": "the Materials Project"}, {"formula": "S", "share_of_atoms": 0.018}], "energy_above_that_mixture_meV_per_atom": -12}, "notes_on_the_results": {"notes": ["Through its 7 S, Na shares edges with 2 Na, 2 Nb and 2 P, and corners with 2 Na, 2 Nb and 1 P. Through its 8 S, each Nb shares faces with 2 Nb, edges with 1 Na and 1 P, and a corner with 1 Na. Through its 4 S, P shares edges with 2 Na and 2 Nb, and a corner with 1 Na.", "The strongest bonds, judged by their lengths, form layers, and the shortest contact between those is S–S at 3.22 Å.", "The relaxed crystal is itself among the listed phases, one from the Materials Project, and the Materials Project or the COD lists a sample in its space group.", "No moments survive from a start with parallel spins.", "The band gap is direct, at a point near k = (0.2, 0.51, 0.06). Here k is in the reciprocal axes of the conventional cell."]}, "run_times": {"relaxation_and_ground_state": ["The learned potential PET-MAD, first guess at the structure, which DFT may not use (56 atoms): 24 s on 4 vCPUs (AMD EPYC).", "r²SCAN+rVV10 single point (56 atoms, 10 k-points, spin-polarised): 42 s on 16 vCPUs (AMD EPYC).", "r²SCAN+rVV10 relaxation, 2 runs (56 atoms): 24 s (36 k-points, 2 steps) and 45 s (10 k-points, 10 steps) on 16 vCPUs (AMD EPYC).", "r²SCAN+rVV10 single point with band energies, 3 runs (56 atoms, 10 k-points): from 21 s (bands at 19 k-points) to 35 s (bands at 39 k-points) on 16 vCPUs (AMD EPYC), summing to 80 s.", "Together these used 53 vCPU-minutes."]}}